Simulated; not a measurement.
{"material": "amorphous Hf₀.₇In₀.₃O₁.₈₅ on 4H-SiC", "family": "amorphous insulators on GaN and silicon carbide", "design": {"channel": "4H-SiC", "host": "Hf", "guest": "In", "share": 0.3, "nitrogen": 0}, "what": "one cell of amorphous Hf₀.₇In₀.₃O₁.₈₅", "formula": "Hf28In12O74", "method": "Quenched from the melt with the learned potential PET-MAD, which also gave the vibrations, and relaxed with its cell in r²SCAN (our DFT code). The gap with vibrations is from one snapshot, so its difference from the gap at rest is noisy. A gap is at Γ. It passes over one filled level for every 20 anions, and up to as many empty ones that are spread over fewer than ten atoms. The optical permittivity is from r²SCAN in VASP.", "check_against_measurements": {"summary": "Barriers for holes were compared with 18 photoemission values from three groups, mostly of simple oxides on GaN. A change of insulator within one group's values was 0.63 eV off, against 1.03 eV for predicting no change, but among the metal oxides alone it was hardly better than predicting no change. Barriers for electrons failed the same check (1.6 eV off, no better than no change), and oxynitrides, the interface's own dipole and the other properties are unchecked.", "properties": {"barrier for holes": {"bar": "missed, with an error in a change of 0.63 eV, where 0.5 was allowed and predicting no change gives 1.03", "least_change_taken_as_resolved": "0.65 eV"}}, "failed": {"barrier for electrons": "an error in a change of 1.63 eV, against a bar of 0.50 and 1.60 for predicting no change"}}, "known_limit": "Against 12 measured cases on GaN and SiC, ten of this method's conduction edges were within about 0.8 eV, as often high as low. MgO's was about 3 eV too low, and that of an oxide of Al and Ti 1.5 eV too high. So a change in the barrier for electrons between insulators was no better than predicting none.", "caveats": ["By our own rule, a cell is partly crystallised if its cations' strongest Bragg peak is over half a perfect crystal's. Glassy ones have 0.15 to 0.4 of it, and some lie between.", "The hybrid's gaps of these glasses can miss those of real films by about 2 eV either way. Silica's is 9.9 eV against a measured 8.9 (Afanas'ev and Stesmans, 2000), and MgO's barriers on GaN are 2.3 eV for holes and 0.1 for electrons, against a measured 1.2 and 2.8 (Supardan and colleagues, 2019)."], "quench_ps": 14.4, "partly_crystallised": false, "density_g_cm3": 8.251, "optical_permittivity_zz": 4.019, "gap_ev": {"r2scan": 3.364, "hse06": 4.382, "dielectric_dependent_pbe0": 5.118, "dielectric_dependent_pbe0_with_vibrations": 4.967}, "cations": {"Hf": {"anions_around": 6.464, "median_bond_angstrom": 2.102}, "In": {"anions_around": 5.5, "median_bond_angstrom": 2.149}}, "largest_force_left_ev_angstrom": 0.035, "structure_from_learned_potential": {"lattice_angstrom": [[11.536, 0.0, 0.0], [0.0, 11.536, 0.0], [0.0, 0.0, 11.536]], "sites_fractional": [["O", 0.1282, 0.761, 0.486], ["Hf", 0.2276, 0.6581, 0.1264], ["O", 0.1886, 0.784, 0.2461], ["O", 0.7598, 0.0437, 0.1188], ["Hf", 0.5211, 0.3354, 0.0081], ["O", 0.9051, 0.1091, 0.3363], ["In", 0.2507, 0.6287, 0.5528], ["O", 0.3938, 0.944, 0.3321], ["Hf", 0.0733, 0.162, 0.7064], ["O", 0.1386, 0.2826, 0.3466], ["O", 0.6346, 0.7161, 0.6461], ["Hf", 0.2819, 0.3184, 0.8029], ["O", 0.3832, 0.21, 0.4073], ["In", 0.3977, 0.3692, 0.5068], ["O", 0.5808, 0.3516, 0.3083], ["O", 0.4278, 0.6018, 0.6171], ["Hf", 0.9235, 0.7264, 0.9634], ["Hf", 0.2472, 0.8568, 0.402], ["O", 0.9059, 0.9464, 0.6144], ["In", 0.2428, 0.3854, 0.1269], ["O", 0.0562, 0.3919, 0.1364], ["O", 0.3661, 0.7244, 0.4381], ["O", 0.4179, 0.3482, 0.1606], ["O", 0.5658, 0.4984, 0.0855], ["O", 0.7947, 0.8611, 0.9183], ["In", 0.0444, 0.8239, 0.6354], ["O", 0.7166, 0.9164, 0.7176], ["O", 0.584, 0.1962, 0.1032], ["In", 0.477, 0.8308, 0.2258], ["O", 0.8886, 0.7259, 0.5959], ["O", 0.3315, 0.946, 0.5383], ["In", 0.3757, 0.0858, 0.016], ["O", 0.2557, 0.2606, 0.9906], ["O", 0.2519, 0.4874, 0.7577], ["O", 0.4234, 0.3525, 0.6817], ["O", 0.7576, 0.2364, 0.4795], ["O", 0.3103, 0.5332, 0.2223], ["Hf", 0.4571, 0.5173, 0.7649], ["In", 0.0095, 0.7987, 0.2268], ["O", 0.4772, 0.1759, 0.8985], ["O", 0.4895, 0.5041, 0.4266], ["Hf", 0.2048, 0.627, 0.843], ["Hf", 0.8835, 0.5934, 0.4852], ["O", 0.0405, 0.6402, 0.1206], ["Hf", 0.8675, 0.9865, 0.7953], ["Hf", 0.7639, 0.0046, 0.2901], ["In", 0.0299, 0.4426, 0.9506], ["O", 0.8094, 0.6736, 0.0954], ["O", 0.2073, 0.5194, 0.0026], ["O", 0.0845, 0.297, 0.8557], ["O", 0.7471, 0.9908, 0.4693], ["Hf", 0.5026, 0.2041, 0.2591], ["O", 0.0016, 0.8593, 0.0528], ["O", 0.6094, 0.5446, 0.8324], ["Hf", 0.3102, 0.0045, 0.701], ["Hf", 0.4878, 0.5041, 0.2477], ["O", 0.3565, 0.1315, 0.1904], ["O", 0.892, 0.1424, 0.7051], ["O", 0.475, 0.9371, 0.0641], ["Hf", 0.6697, 0.7569, 0.8118], ["Hf", 0.4212, 0.7961, 0.9474], ["O", 0.2441, 0.4622, 0.4833], ["Hf", 0.0985, 0.363, 0.502], ["Hf", 0.973, 0.2444, 0.236], ["O", 0.5465, 0.6691, 0.2918], ["O", 0.3899, 0.7261, 0.1098], ["O", 0.9343, 0.3939, 0.3341], ["O", 0.8694, 0.4746, 0.0229], ["O", 0.5657, 0.8548, 0.4877], ["O", 0.0256, 0.0641, 0.8674], ["O", 0.8606, 0.8623, 0.293], ["O", 0.186, 0.7203, 0.6999], ["Hf", 0.7491, 0.3682, 0.3656], ["Hf", 0.7622, 0.2033, 0.0428], ["O", 0.5964, 0.7243, 0.9756], ["O", 0.1792, 0.2967, 0.6448], ["O", 0.7975, 0.6478, 0.8638], ["O", 0.723, 0.7017, 0.4423], ["O", 0.9903, 0.8411, 0.8167], ["Hf", 0.921, 0.5201, 0.1922], ["O", 0.4097, 0.4046, 0.8971], ["Hf", 0.5327, 0.6716, 0.4892], ["Hf", 0.8667, 0.117, 0.5241], ["O", 0.2513, 0.1453, 0.7833], ["Hf", 0.4912, 0.0017, 0.4739], ["O", 0.9388, 0.2082, 0.0511], ["Hf", 0.2295, 0.1384, 0.3098], ["O", 0.2088, 0.0274, 0.0144], ["O", 0.0201, 0.2017, 0.5368], ["O", 0.3885, 0.6551, 0.8509], ["O", 0.7956, 0.272, 0.206], ["Hf", 0.1014, 0.166, 0.9938], ["O", 0.9367, 0.6427, 0.3238], ["O", 0.1371, 0.9992, 0.6639], ["In", 0.6625, 0.912, 0.0326], ["O", 0.032, 0.609, 0.8768], ["O", 0.0142, 0.5016, 0.5491], ["O", 0.6532, 0.8657, 0.2125], ["O", 0.7527, 0.5156, 0.2499], ["In", 0.5856, 0.0626, 0.7966], ["O", 0.5494, 0.893, 0.857], ["O", 0.7614, 0.4781, 0.4951], ["Hf", 0.7058, 0.5455, 0.983], ["O", 0.6874, 0.3499, 0.9633], ["O", 0.1165, 0.1565, 0.1733], ["Hf", 0.752, 0.838, 0.5595], ["O", 0.4823, 0.0615, 0.6485], ["O", 0.157, 0.0021, 0.3713], ["O", 0.5902, 0.0764, 0.3363], ["In", 0.7349, 0.7064, 0.262], ["O", 0.7386, 0.0926, 0.8889], ["O", 0.3198, 0.9077, 0.839], ["In", 0.1282, 0.9037, 0.9212], ["O", 0.224, 0.7541, 0.9718]]}, "structure_after_r2scan": {"lattice_angstrom": [[11.372, -0.03, -0.13], [-0.03, 11.574, 0.044], [-0.13, 0.044, 11.561]], "sites_fractional": [["O", 0.1092, 0.7666, 0.4806], ["Hf", 0.2292, 0.6557, 0.1232], ["O", 0.1945, 0.7691, 0.2487], ["O", 0.7644, 0.0516, 0.1267], ["Hf", 0.52, 0.3382, 0.0093], ["O", 0.8987, 0.1129, 0.3436], ["In", 0.2299, 0.6119, 0.5468], ["O", 0.3823, 0.9476, 0.3286], ["Hf", 0.0665, 0.168, 0.7086], ["O", 0.142, 0.2533, 0.3596], ["O", 0.6253, 0.7174, 0.645], ["Hf", 0.2841, 0.3181, 0.7997], ["O", 0.3967, 0.194, 0.4111], ["In", 0.4074, 0.362, 0.5053], ["O", 0.589, 0.3514, 0.3096], ["O", 0.4166, 0.5939, 0.6111], ["Hf", 0.9273, 0.7252, 0.9703], ["Hf", 0.2411, 0.8488, 0.4047], ["O", 0.8992, 0.9482, 0.6143], ["In", 0.2459, 0.3842, 0.1262], ["O", 0.0595, 0.3936, 0.1459], ["O", 0.3543, 0.7173, 0.4408], ["O", 0.4221, 0.3492, 0.1633], ["O", 0.5701, 0.499, 0.0873], ["O", 0.7954, 0.8618, 0.9254], ["In", 0.0426, 0.8309, 0.6367], ["O", 0.7144, 0.9121, 0.7195], ["O", 0.5864, 0.1984, 0.103], ["In", 0.4765, 0.837, 0.2264], ["O", 0.8866, 0.7278, 0.6046], ["O", 0.3207, 0.9556, 0.5307], ["In", 0.3799, 0.0884, 0.0154], ["O", 0.259, 0.2626, 0.9886], ["O", 0.2481, 0.4866, 0.7556], ["O", 0.4241, 0.351, 0.6826], ["O", 0.7409, 0.2358, 0.4837], ["O", 0.3171, 0.5331, 0.2189], ["Hf", 0.455, 0.5197, 0.762], ["In", 0.0169, 0.8096, 0.2357], ["O", 0.4746, 0.182, 0.8953], ["O", 0.5015, 0.5008, 0.4293], ["Hf", 0.202, 0.6281, 0.836], ["Hf", 0.8986, 0.6048, 0.487], ["O", 0.0393, 0.6393, 0.1156], ["Hf", 0.8651, 0.9838, 0.7986], ["Hf", 0.7626, 0.0013, 0.294], ["In", 0.0316, 0.4439, 0.9518], ["O", 0.8083, 0.6675, 0.0981], ["O", 0.2074, 0.5165, 0.9999], ["O", 0.0807, 0.2973, 0.855], ["O", 0.7345, 0.9916, 0.472], ["Hf", 0.5074, 0.2058, 0.2602], ["O", 0.0059, 0.8605, 0.059], ["O", 0.6108, 0.5489, 0.8276], ["Hf", 0.305, 0.0075, 0.6975], ["Hf", 0.4962, 0.5049, 0.2495], ["O", 0.3601, 0.1346, 0.1877], ["O", 0.881, 0.1408, 0.7087], ["O", 0.4768, 0.9399, 0.0629], ["Hf", 0.6666, 0.7568, 0.8132], ["Hf", 0.4215, 0.7962, 0.9455], ["O", 0.2513, 0.4449, 0.4679], ["Hf", 0.0967, 0.3603, 0.4932], ["Hf", 0.9808, 0.2408, 0.2417], ["O", 0.5429, 0.6722, 0.2944], ["O", 0.3907, 0.7311, 0.1077], ["O", 0.9509, 0.3863, 0.3475], ["O", 0.8707, 0.4736, 0.0241], ["O", 0.556, 0.8535, 0.4801], ["O", 0.0246, 0.0649, 0.8676], ["O", 0.8624, 0.8617, 0.3024], ["O", 0.1829, 0.7189, 0.692], ["Hf", 0.7598, 0.3697, 0.3732], ["Hf", 0.765, 0.2096, 0.0469], ["O", 0.5924, 0.7224, 0.9711], ["O", 0.1749, 0.2982, 0.6435], ["O", 0.7986, 0.6521, 0.8671], ["O", 0.7261, 0.6993, 0.4447], ["O", 0.9898, 0.8423, 0.8193], ["Hf", 0.9246, 0.5204, 0.193], ["O", 0.4108, 0.4096, 0.8955], ["Hf", 0.5245, 0.6708, 0.4908], ["Hf", 0.8544, 0.1185, 0.5297], ["O", 0.2491, 0.1455, 0.7824], ["Hf", 0.4876, 0.0061, 0.47], ["O", 0.9423, 0.2097, 0.0524], ["Hf", 0.2344, 0.116, 0.3053], ["O", 0.2113, 0.0282, 0.0172], ["O", 0.0031, 0.2135, 0.5441], ["O", 0.3875, 0.6579, 0.8449], ["O", 0.8057, 0.2854, 0.2063], ["Hf", 0.1031, 0.1666, 0.9926], ["O", 0.9434, 0.6451, 0.3207], ["O", 0.1296, 0.0061, 0.6587], ["In", 0.6653, 0.9243, 0.0312], ["O", 0.0298, 0.6096, 0.8753], ["O", 0.0499, 0.5245, 0.5382], ["O", 0.6562, 0.8641, 0.2078], ["O", 0.7575, 0.5162, 0.2602], ["In", 0.5817, 0.068, 0.7969], ["O", 0.5485, 0.8978, 0.8581], ["O", 0.7927, 0.4752, 0.5029], ["Hf", 0.7058, 0.5456, 0.9803], ["O", 0.6863, 0.352, 0.9616], ["O", 0.1238, 0.16, 0.1709], ["Hf", 0.7461, 0.8364, 0.5603], ["O", 0.4797, 0.0604, 0.6464], ["O", 0.1397, 0.9793, 0.3365], ["O", 0.588, 0.0677, 0.326], ["In", 0.7371, 0.7062, 0.2642], ["O", 0.7356, 0.0891, 0.8967], ["O", 0.3141, 0.9088, 0.8349], ["In", 0.1303, 0.9043, 0.9241], ["O", 0.2228, 0.7513, 0.9673]]}, "run_times": ["r²SCAN and HSE06 on the channel's crystal in our DFT code (8 atoms): 8 s on 16 vCPUs (Intel Xeon).", "melt, quench and vibrations of the glass with PET-MAD, 6 runs (114 atoms): 968 to 2,428 s each on 4 vCPUs (AMD EPYC, Intel Xeon).", "r²SCAN relaxation of the glass in our DFT code, 6 runs (114 atoms): 215 to 693 s each on 16 vCPUs (AMD EPYC, Intel Xeon).", "levels of the glass in our DFT code, once with HSE06 and twice with dielectric-dependent PBE0, 6 runs (114 atoms): 600 to 2,078 s each on 16 vCPUs (AMD EPYC, Intel Xeon).", "melt and quench of the insulator on the channel with PET-MAD, 10 runs (277 atoms): 1,181 to 1,720 s each on 16 vCPUs (AMD EPYC).", "r²SCAN relaxation of the stack in our DFT code, 10 runs (373 atoms): 213 to 654 s each on 16 vCPUs (AMD EPYC, Intel Xeon)."]}